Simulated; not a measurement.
{"formula": "LuCuAs2", "space_group": "P4/nmm", "property": "Seebeck coefficient against doping and temperature", "of": {"carriers": "electrons"}, "method": {"name": "Boltzmann equation at a constant relaxation time, on HSE06's bands with spin–orbit coupling, as our own script fitted them to its levels and r²SCAN's", "program": "The DFT code and BoltzTraP2 26.3.1", "known_error": "In our tests on five undoped semimetals at 300 K, it had the wrong sign in two, and missed the measured coefficients by 8 to 79 μV/K, while it gave another, Fe₂VAl, a false gap of about 1 eV. In later tests with the DFT code on ScAs and WSi₂, whose bands overlap by over 1 eV, it had the right signs, and missed their small coefficients by up to 7 μV/K. Our only test on a doped crystal whose bands overlap by over 0.1 eV in r²SCAN was Cu₃SbSe₄, which is really a semiconductor, and there it missed measured coefficients by up to 370 μV/K."}, "notes": ["Each mass is that of one parabolic band with as many electrons and the same conductivity or Seebeck coefficient. Those are of the electrons alone, and count the undoped crystal's own among them. The Seebeck mass is null where no such band was found.", "While one sign of carrier conducts, the coefficient depends on how the relaxation time changes with energy, and not on its length. The second set of values has scattering in proportion to the density of states, which in doped crystals missed measurements by more, nearly always falling short, and sometimes had the wrong sign. Among undoped semimetals it had the measured sign in CoSi, NbP, NbAs, TaAs and ScAs, but on r²SCAN's bands not in Fe₂VAl.", "Doping only moves the Fermi level in the static crystal's bands, which is crude at 10²¹ per cm³. Phonon drag and polarons are left out, and whether the crystal can be so doped or so heated isn't calculated."], "caution": "Some of these results are doubtful; see the notes after them.", "structure": {"origin_choice": 2, "cell": {"a": 3.835, "c": 9.731}, "sites": [["Lu", "2c", 0.25, 0.25, 0.2667], ["Cu", "2a", 0.75, 0.25, 0], ["As", "2b", 0.75, 0.25, 0.5], ["As", "2c", 0.25, 0.25, 0.8367]], "relaxed_in": "r²SCAN", "starting_structure": "a calculated one from the Materials Project"}, "values": {"seebeck_coefficient_microvolt_per_K": null}, "ground_state": {"method": "r²SCAN", "program": "dft", "energy_above_hull_meV_per_atom": 6, "magnetic_order": "none"}, "notes_on_the_results": {"notes": ["The interpolation misses further points by about 29 meV, which is more than our check allows. So the figures are only a guide, and aren't counted as this crystal's values.", "The bands are r²SCAN's, corrected by a fit to HSE06's own levels at 52 k-points. Near the edges the fit misses a point that is left out of it by about 6 meV, on average.", "The bands have an overlap of 1.28 eV, against an overlap of 1.17 eV in r²SCAN with spin–orbit coupling. A narrow gap or an overlap can change much with the method, and these results with it.", "Within 0.3 eV of their bottom, the conduction bands have minima at a point near k = (0.48, 0, 0.08) (8 valleys), at a point near k = (0.41, 0.06, 0) (8 valleys, 0.08 eV higher), at a point near k = (0.32, 0.11, 0) (8 valleys, 0.17 eV higher), at a point near k = (0.29, 0.11, 0.47) (8 valleys, 0.24 eV higher) and further off at other points. Here k is in the reciprocal axes of the conventional cell. Valleys with a barrier of under 15 meV between them count as one.", "BoltzTraP2 interpolated the bands from 683 k-points that symmetry leaves distinct, and misses further points in and around the overlap by about 29 meV.", "If the real crystal has a gap, even HSE06 may leave it too narrow or closed, since the structure was relaxed without one, which can move the bonds that set it.", "The undoped crystal's own electrons and holes change the coefficient by 10 μV/K or more up to 10²¹ per cm³ at 300 K, up to 10²¹ at 600 K and up to 10²¹ at 900 K, and the second set's often at heavier doping and lower temperature too. Those values hang on the overlap, and on giving electrons and holes the same relaxation time.", "The undoped values hang on the overlap, and the coefficient above all on the assumption that electrons and holes have the same relaxation time.", "The values without an axis are for grains of all orientations side by side. It can conduct under 5% as well along c as it does at best, so the coefficient there is of little use, and a few carriers of the other sign can set it.", "The highest power factor is sought among the dopings of 10¹⁷ to 10²¹ per cm³ that give the coefficient the carriers' own sign, and leave the Fermi level within 0.5 eV of the overlap. At 300, 600 and 900 K it is still rising at one of those limits. At 300, 600 and 900 K its coefficient is under 100 μV/K in size, so the carriers' own conduction of heat would leave a poor thermoelectric."]}, "run_times": {"this_property": ["r²SCAN+SOC single point with band energies, 12 runs (8 atoms, 384 k-points): from 15 s (bands at 10 k-points) to 32 s (bands at 40 k-points) on 16 vCPUs (AMD EPYC), summing to 5.2 min.", "Gaussian-process model of a hybrid's correction to the bands, 4 runs: 1 to 2 s each on 4 vCPUs (Intel Xeon), summing to 6 s.", "HSE06+SOC single point with band energies, 4 runs (8 atoms, 36 k-points, light settings): from 58 s (bands at 9 k-points) to 67 s (bands at 12 k-points) on 16 vCPUs (AMD EPYC), summing to 4.2 min.", "BoltzTraP2, band interpolation and Boltzmann transport (8 atoms, 10 bands, 683 irreducible k-points): 17 s on 4 vCPUs (Intel Xeon).", "BoltzTraP2, band interpolation and search for valleys (8 atoms, 10 bands, 683 irreducible k-points): 14 s on 4 vCPUs (Intel Xeon).", "Together these used 2.6 vCPU-hours."]}}